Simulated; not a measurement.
{"formula": "WTeO6", "space_group": "Fm-3m", "property": "band gap", "method": {"name": "HSE06, without phonons or spin–orbit coupling, but for the values that name the coupling", "program": "dft", "known_error": "In our tests on 25 oxides of early transition metals to which it gave 2 to 4 eV, HSE06 missed the measured gap, mostly an edge of absorption, by 0.4 eV on average, and was usually too wide."}, "notes": ["The change that spin–orbit coupling makes to the gap is from HSE06 made self-consistent with it."], "structure": {"cell": {"a": 7.548}, "sites": [["W", "4a", 0, 0, 0], ["Te", "4b", 0.5, 0.5, 0.5], ["O", "24e", 0.25, 0, 0]], "relaxed_in": "r²SCAN", "starting_structure": "a calculated one from the Materials Project"}, "values": {"band_gap_eV": 3.33, "gap_type": "indirect, but nearly direct", "valence_top_at": "Γ", "conduction_bottom_at": "X", "least_direct_gap_eV": 3.35, "least_direct_gap_at": "X", "band_gap_with_spin_orbit_eV": 3.32, "least_direct_gap_with_spin_orbit_eV": 3.34}, "ground_state": {"method": "r²SCAN", "program": "dft", "energy_above_hull_meV_per_atom": 58, "band_gap_eV": 2.27, "band_gap_with_spin_orbit_eV": 2.25, "magnetic_order": "none"}, "notes_on_the_results": {"notes": ["The remaining notes are on the crystal's structure and ground state.", "Another structure of this formula, one from the Materials Project in space group R-3, lies 36 meV per atom below the crystal."]}, "run_times": {"this_property": ["HSE06 single point with band energies, 2 runs (8 atoms, bands at 1 k-point): 4 s (3×3×3 k-mesh) and 10 s (5×5×5 k-mesh) on 16 vCPUs (AMD EPYC).", "HSE06+SOC single point with band energies (8 atoms, 3×3×3 k-mesh, bands at 1 k-point): 15 s on 16 vCPUs (AMD EPYC).", "Together these used 7.7 vCPU-minutes."]}}